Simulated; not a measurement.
{"formula": "BiMgO2F", "space_group": "P4mm", "property": "phonon spectrum", "method": {"name": "harmonic phonons by finite displacements in r²SCAN+rVV10", "program": "The DFT code for the forces and phonopy 4.13 for the interpolation, with our own scripts for the force constants and sums", "known_error": "In our tests of r²SCAN on insulators without moments, the highest optical frequency at Γ, without any longitudinal shift, was typically 1.3% from the measured one (91 crystals) and the entropy at 298 K 1.2% (62), with nine in ten within about 6 and 4%, but one soft polar mode was 30% too low."}, "notes": ["The force constants are from frozen waves at 10 distinct wavevectors, on a superlattice that is at least 14 Å across.", "The LO–TO splitting is from Born charges and ε∞ found by perturbation theory with r²SCAN.", "The optical frequencies at Γ are without the shift of the longitudinal modes.", "The sums over the modes are given whether or not the crystal survives to each temperature, and leave out anharmonicity and thermal expansion.", "An instability between the calculated wavevectors could be missed, as could a weak one to a uniform strain.", "The Debye temperature is that of a Debye spectrum with the same mean frequency, and can lie far from the usual one, which rests on the sound waves.", "The dispersion's lines are in the reciprocal axes of the conventional cell, and run from Γ up to the wave that doubles the primitive cell. A point with * is interpolated, which is least sure for the lowest branches, and can make a real mode imaginary. At ζ = 0 the longitudinal modes have their shift for that direction.", "The vibrations are calculated without spin–orbit coupling, which can shift them with such heavy atoms.", "The remaining notes are on the crystal's structure and ground state.", "Without spin–orbit coupling, a wide gap in r²SCAN+rVV10 of an oxide of Bi is typically within about 10% of the measured edge of absorption.", "With spin–orbit coupling a gap in r²SCAN+rVV10 is usually too narrow, so it needn't be nearer the real one than the gap without."], "values": {"has_imaginary_modes": false, "highest_frequency_cm-1": 633, "optical_frequencies_at_gamma_cm-1": [111, 111, 234, 234, 249, 353, 406, 406, 452, 482, 593, 593], "highest_longitudinal_frequency_at_gamma_cm-1": 632, "frequencies_at_zone_boundary_cm-1": {"Z": [39, 39, 85, 136, 136, 215, 215, 221, 355, 411, 411, 473, 586, 593, 593], "R": [61, 76, 104, 129, 157, 226, 267, 346, 380, 426, 433, 510, 525, 560, 578], "X": [76, 88, 115, 139, 163, 239, 274, 355, 369, 422, 422, 469, 566, 571, 579], "A": [80, 80, 132, 161, 161, 206, 217, 342, 342, 406, 406, 411, 503, 577, 624], "M": [107, 107, 123, 145, 145, 217, 254, 349, 349, 405, 405, 411, 463, 593, 633]}, "dispersion_cm-1": {"(ζ, 0, 0)": {"ζ = 0": [0, 0, 0, 111, 184, 234, 242, 249, 353, 406, 452, 482, 565, 593, 632], "ζ = 1/8*": [21, 41, 52, 115, 183, 239, 248, 260, 352, 406, 448, 479, 563, 591, 626], "ζ = 1/4*": [47, 66, 93, 125, 177, 245, 253, 303, 354, 410, 437, 475, 559, 586, 610], "ζ = 3/8*": [73, 75, 113, 135, 168, 241, 268, 340, 364, 418, 426, 471, 559, 581, 588], "ζ = 1/2": [76, 88, 115, 139, 163, 239, 274, 355, 369, 422, 422, 469, 566, 571, 579]}, "(ζ, ζ, 0)": {"ζ = 0": [0, 0, 0, 111, 184, 234, 242, 249, 353, 406, 452, 482, 565, 593, 632], "ζ = 1/8*": [30, 38, 78, 116, 181, 247, 248, 267, 349, 400, 443, 478, 570, 575, 633], "ζ = 1/4": [68, 76, 107, 119, 174, 245, 265, 324, 339, 394, 413, 473, 526, 580, 632], "ζ = 3/8*": [100, 103, 108, 128, 164, 245, 248, 351, 367, 383, 384, 460, 467, 589, 632], "ζ = 1/2": [107, 107, 123, 145, 145, 217, 254, 349, 349, 405, 405, 411, 463, 593, 633]}, "(0, 0, ζ)": {"ζ = 0": [0, 0, 0, 111, 111, 234, 234, 252, 353, 406, 406, 478, 570, 593, 593], "ζ = 1/8*": [11, 11, 31, 115, 115, 232, 232, 249, 353, 407, 407, 478, 572, 593, 593], "ζ = 1/4*": [23, 23, 58, 125, 125, 226, 226, 240, 354, 410, 410, 476, 576, 593, 593], "ζ = 3/8*": [34, 34, 78, 134, 134, 218, 218, 228, 355, 411, 411, 474, 583, 593, 593], "ζ = 1/2": [39, 39, 85, 136, 136, 215, 215, 221, 355, 411, 411, 473, 586, 593, 593]}}, "density_of_states": {"bin_width_cm-1": 40, "percent_of_modes": [1, 9, 11, 11, 3, 7, 7, 3, 9, 5, 10, 4, 5, 4, 8, 5]}, "mean_frequency_cm-1": 315, "mean_frequency_by_element_cm-1": {"Bi": 113, "Mg": 365, "O": 436, "F": 223}, "debye_temperature_of_the_mean_frequency_K": 604, "widest_gap_cm-1": 22, "branch_groups": [{"branches": 5, "range_cm-1": [0, 184], "kinetic_energy_percent": {"Bi": 53, "F": 38}}, {"branches": 10, "range_cm-1": [206, 633], "kinetic_energy_percent": {"O": 57, "Mg": 28, "F": 11}}], "zero_point_energy_meV_per_atom": 58.5, "vibrational_free_energy_meV_per_atom": {"50 K": 58, "100 K": 56, "200 K": 44, "298 K": 24, "600 K": -74, "1000 K": -260}, "vibrational_entropy_J_per_K_mol_atoms": {"50 K": 2.3, "100 K": 6.8, "200 K": 15.6, "298 K": 22.9, "600 K": 38.3, "1000 K": 50.6}, "isochoric_heat_capacity_J_per_K_mol_atoms": {"50 K": 4.3, "100 K": 9.2, "200 K": 16.3, "298 K": 20.0, "600 K": 23.5, "1000 K": 24.4}, "isochoric_specific_heat_at_298_K_J_per_g_K": 0.352, "mean_on_site_force_constant_N_per_m": {"Bi": 239, "Mg": 216, "O": 197, "F": 77}, "rms_displacement_along_one_axis_at_298_K_Å": {"Bi": 0.082, "Mg": 0.084, "O": 0.09, "F": 0.135}, "rms_displacement_along_one_axis_at_0_K_Å": {"Bi": 0.031, "Mg": 0.049, "O": 0.055, "F": 0.073}, "rms_displacement_by_axis_at_298_K_Å": {"Bi": {"c": 0.088, "perpendicular to c": 0.078}, "Mg": {"c": 0.095, "perpendicular to c": 0.077}, "O": {"c": 0.111, "perpendicular to c": 0.077}, "F": {"c": 0.097, "perpendicular to c": 0.151}}}, "structure": {"cell": {"a": 3.834, "c": 4.713}, "sites": [["Bi", "1a", 0, 0, 0], ["Mg", "1b", 0.5, 0.5, 0.3737], ["O", "2c", 0.5, 0, 0.2426], ["F", "1b", 0.5, 0.5, 0.777]], "relaxed_in": "r²SCAN+rVV10", "starting_structure": "a calculated one from the Open Quantum Materials Database"}, "ground_state": {"method": "r²SCAN+rVV10", "program": "dft", "energy_above_hull_meV_per_atom": 9, "magnetic_order": "none"}, "notes_on_the_results": {"notes": ["The zone's boundary is listed only where a wave doubles the cell. The softest mode there has 88% of its kinetic energy on Bi, and moves the atoms mostly perpendicular to c. Bi moves furthest."]}, "run_times": {"this_property": ["r²SCAN+rVV10 single point, 29 runs: from 8 s (5 atoms, 256 k-points) to 26 s (10 atoms, 128 k-points) on 4 vCPUs (AMD EPYC), summing to 8.7 min.", "r²SCAN+rVV10 single point, 28 runs (20 atoms, 64 k-points): 7 to 17 s each on 16 vCPUs, summing to 5.3 min.", "r²SCAN DFPT permittivity and Born charges with their ground state (5 atoms, 150 k-points, further k-points of its own for the field's response): 15 s on 4 vCPUs (AMD EPYC).", "phonopy, phonon spectrum and thermal properties from given force constants (5 atoms): 2 s on 4 vCPUs (AMD EPYC).", "phonopy, phonon density of states from given force constants (5 atoms): 2 s on 4 vCPUs (AMD EPYC).", "phonopy, phonon dispersion from given force constants (5 atoms): 1 s on 4 vCPUs (AMD EPYC).", "Together these used 2.0 vCPU-hours."]}}